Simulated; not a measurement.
{"material": "amorphous Ca₀.₅Sn₀.₅O₁.₀₉N₀.₂₇ on GaN", "family": "amorphous insulators on GaN and silicon carbide", "design": {"channel": "GaN", "host": "Ca", "guest": "Sn", "share": 0.5, "nitrogen": 0.2}, "what": "one periodic stack of amorphous Ca₀.₅Sn₀.₅O₁.₀₉N₀.₂₇ and GaN(0001), with two interfaces", "formula": "Ca26Ga120Sn26H18N136O63", "method": "Quenched from the melt with the learned potential PET-MAD, and partly relaxed in r²SCAN with the channel's inner planes held. The barriers use this stack's line-up, HSE06 edges for the channel, and dielectric-dependent PBE0 edges for the vibrating glass. The channel is two mirrored halves, whose backs are capped with hydrogen and face each other across a gap.", "check_against_measurements": {"summary": "Barriers for holes were compared with 18 photoemission values from three groups, mostly of simple oxides on GaN. A change of insulator within one group's values was 0.63 eV off, against 1.03 eV for predicting no change, but among the metal oxides alone it was hardly better than predicting no change. Barriers for electrons failed the same check (1.6 eV off, no better than no change), and oxynitrides, the interface's own dipole and the other properties are unchecked.", "properties": {"barrier for holes": {"bar": "missed, with an error in a change of 0.63 eV, where 0.5 was allowed and predicting no change gives 1.03", "least_change_taken_as_resolved": "0.65 eV"}}, "failed": {"barrier for electrons": "an error in a change of 1.63 eV, against a bar of 0.50 and 1.60 for predicting no change"}}, "caveats": ["By our own rule, a cell is partly crystallised if its cations' strongest Bragg peak is over half a perfect crystal's. Glassy ones have 0.15 to 0.4 of it, and some lie between.", "The hybrid's gaps of these glasses can miss those of real films by about 2 eV either way. Silica's is 9.9 eV against a measured 8.9 (Afanas'ev and Stesmans, 2000), and MgO's barriers on GaN are 2.3 eV for holes and 0.1 for electrons, against a measured 1.2 and 2.8 (Supardan and colleagues, 2019)."], "caution": "Some of these results are doubtful; see the notes after them.", "quench_ps": 13.8, "partly_crystallised": false, "strongest_bragg_peak_of_the_cations": 0.32, "barriers_ev": {"electrons": -0.183, "holes": -0.536}, "r2scan_gap_at_one_k_point_ev": 0.73, "largest_force_left_ev_angstrom": 0.493, "structure_from_learned_potential": {"lattice_angstrom": [[9.567, 5.524, 0.0], [-9.567, 5.524, 0.0], [0.0, 0.0, 49.979]], "sites_fractional": [["Ga", 0.0073, 0.5043, 0.5614], ["Ga", 0.1706, 0.8333, 0.5617], ["Ga", 0.0074, 0.0018, 0.5622], ["Ga", 0.166, 0.326, 0.5629], ["Ga", 0.3392, 0.6721, 0.5605], ["Ga", 0.3395, 0.1698, 0.5602], ["Ga", 0.5031, 0.5007, 0.561], ["Ga", 0.671, 0.8371, 0.56], ["Ga", 0.506, 0.0043, 0.5615], ["Ga", 0.6722, 0.3365, 0.5618], ["Ga", 0.8365, 0.6669, 0.5601], ["Ga", 0.8361, 0.1714, 0.563], ["N", 0.1722, 0.6695, 0.5479], ["N", 0.3371, 0.0007, 0.549], ["N", 0.1711, 0.1658, 0.548], ["N", 0.3337, 0.499, 0.5498], ["N", 0.5055, 0.838, 0.5479], ["N", 0.5059, 0.3367, 0.5482], ["N", 0.6692, 0.6684, 0.5484], ["N", 0.84, 0.0045, 0.5495], ["N", 0.6706, 0.17, 0.5485], ["N", 0.8384, 0.5015, 0.5482], ["N", 0.0038, 0.8339, 0.5488], ["N", 0.0043, 0.3351, 0.5495], ["Ga", 0.167, 0.6669, 0.5092], ["Ga", 0.3338, 0.9997, 0.5096], ["Ga", 0.167, 0.1667, 0.5094], ["Ga", 0.3327, 0.4992, 0.51], ["Ga", 0.5005, 0.8342, 0.5091], ["Ga", 0.5012, 0.3338, 0.5093], ["Ga", 0.6668, 0.6667, 0.5092], ["Ga", 0.8348, 0.0014, 0.51], ["Ga", 0.6675, 0.1672, 0.5097], ["Ga", 0.8339, 0.4997, 0.5094], ["Ga", 0.0009, 0.8338, 0.5095], ["Ga", 0.0005, 0.3334, 0.5101], ["N", 0.0, 0.5, 0.4966], ["N", 0.1667, 0.8333, 0.4966], ["N", 0.0, 0.0, 0.4966], ["N", 0.1667, 0.3333, 0.4966], ["N", 0.3333, 0.6667, 0.4966], ["N", 0.3333, 0.1667, 0.4966], ["N", 0.5, 0.5, 0.4966], ["N", 0.6667, 0.8333, 0.4966], ["N", 0.5, 0.0, 0.4966], ["N", 0.6667, 0.3333, 0.4966], ["N", 0.8333, 0.6667, 0.4966], ["N", 0.8333, 0.1667, 0.4966], ["Ga", 0.0, 0.5, 0.4575], ["Ga", 0.1667, 0.8333, 0.4575], ["Ga", 0.0, 0.0, 0.4575], ["Ga", 0.1667, 0.3333, 0.4575], ["Ga", 0.3333, 0.6667, 0.4575], ["Ga", 0.3333, 0.1667, 0.4575], ["Ga", 0.5, 0.5, 0.4575], ["Ga", 0.6667, 0.8333, 0.4575], ["Ga", 0.5, 0.0, 0.4575], ["Ga", 0.6667, 0.3333, 0.4575], ["Ga", 0.8333, 0.6667, 0.4575], ["Ga", 0.8333, 0.1667, 0.4575], ["N", 0.1667, 0.6667, 0.4447], ["N", 0.3333, 1.0, 0.4447], ["N", 0.1667, 0.1667, 0.4447], ["N", 0.3333, 0.5, 0.4447], ["N", 0.5, 0.8333, 0.4447], ["N", 0.5, 0.3333, 0.4447], ["N", 0.6667, 0.6667, 0.4447], ["N", 0.8333, 1.0, 0.4447], ["N", 0.6667, 0.1667, 0.4447], ["N", 0.8333, 0.5, 0.4447], ["N", 0.0, 0.8333, 0.4447], ["N", 1.0, 0.3333, 0.4447], ["Ga", 0.1667, 0.6667, 0.4055], ["Ga", 0.3333, 1.0, 0.4055], ["Ga", 0.1667, 0.1667, 0.4055], ["Ga", 0.3333, 0.5, 0.4055], ["Ga", 0.5, 0.8333, 0.4055], ["Ga", 0.5, 0.3333, 0.4055], ["Ga", 0.6667, 0.6667, 0.4055], ["Ga", 0.8333, 1.0, 0.4055], ["Ga", 0.6667, 0.1667, 0.4055], ["Ga", 0.8333, 0.5, 0.4055], ["Ga", 0.0, 0.8333, 0.4055], ["Ga", 1.0, 0.3333, 0.4055], ["N", 0.0, 0.5, 0.3927], ["N", 0.1667, 0.8333, 0.3927], ["N", 0.0, 0.0, 0.3927], ["N", 0.1667, 0.3333, 0.3927], ["N", 0.3333, 0.6667, 0.3927], ["N", 0.3333, 0.1667, 0.3927], ["N", 0.5, 0.5, 0.3927], ["N", 0.6667, 0.8333, 0.3927], ["N", 0.5, 0.0, 0.3927], ["N", 0.6667, 0.3333, 0.3927], ["N", 0.8333, 0.6667, 0.3927], ["N", 0.8333, 0.1667, 0.3927], ["Ga", 0.0, 0.5, 0.3535], ["Ga", 0.1667, 0.8333, 0.3535], ["Ga", 0.0, 0.0, 0.3535], ["Ga", 0.1667, 0.3333, 0.3535], ["Ga", 0.3333, 0.6667, 0.3535], ["Ga", 0.3333, 0.1667, 0.3535], ["Ga", 0.5, 0.5, 0.3535], ["Ga", 0.6667, 0.8333, 0.3535], ["Ga", 0.5, 0.0, 0.3535], ["Ga", 0.6667, 0.3333, 0.3535], ["Ga", 0.8333, 0.6667, 0.3535], ["Ga", 0.8333, 0.1667, 0.3535], ["N", 0.1667, 0.6667, 0.3407], ["N", 0.3333, 1.0, 0.3407], ["N", 0.1667, 0.1667, 0.3407], ["N", 0.3333, 0.5, 0.3407], ["N", 0.5, 0.8333, 0.3407], ["N", 0.5, 0.3333, 0.3407], ["N", 0.6667, 0.6667, 0.3407], ["N", 0.8333, 1.0, 0.3407], ["N", 0.6667, 0.1667, 0.3407], ["N", 0.8333, 0.5, 0.3407], ["N", 0.0, 0.8333, 0.3407], ["N", 1.0, 0.3333, 0.3407], ["H", 0.3333, 1.0, 0.3203], ["H", 0.1667, 0.1667, 0.3203], ["H", 0.3333, 0.5, 0.3203], ["H", 0.5, 0.8333, 0.3203], ["H", 0.6667, 0.6667, 0.3203], ["H", 0.6667, 0.1667, 0.3203], ["H", 0.8333, 0.5, 0.3203], ["H", 0.0, 0.8333, 0.3203], ["H", 1.0, 0.3333, 0.3203], ["Ga", 0.0007, 0.4952, 0.998], ["Ga", 0.1742, 0.8296, 0.0084], ["Ga", 0.9929, 0.9941, 0.0015], ["Ga", 0.1674, 0.3334, 0.9999], ["Ga", 0.3557, 0.6588, 0.9989], ["Ga", 0.3199, 0.1587, 0.9957], ["Ga", 0.5011, 0.5091, 0.9997], ["Ga", 0.667, 0.8295, 0.007], ["Ga", 0.5002, 0.9963, 0.999], ["Ga", 0.6623, 0.3216, 0.9971], ["Ga", 0.838, 0.6616, 0.9999], ["Ga", 0.834, 0.1654, 0.9998], ["N", 0.178, 0.6614, 0.0103], ["N", 0.3376, 0.0026, 0.0124], ["N", 0.1607, 0.1632, 0.0124], ["N", 0.3299, 0.4906, 0.0151], ["N", 0.5006, 0.8323, 0.0137], ["N", 0.4952, 0.3314, 0.0088], ["N", 0.6744, 0.6655, 0.0141], ["N", 0.8302, 0.9997, 0.0147], ["N", 0.6648, 0.1606, 0.0126], ["N", 0.8319, 0.4917, 0.0117], ["N", 0.0051, 0.8294, 0.0135], ["N", 0.0003, 0.3316, 0.0123], ["Ga", 0.1676, 0.6625, 0.0521], ["Ga", 0.3366, 0.0038, 0.0524], ["Ga", 0.1671, 0.1673, 0.0515], ["Ga", 0.3325, 0.4982, 0.053], ["Ga", 0.4985, 0.8336, 0.0529], ["Ga", 0.4995, 0.333, 0.0501], ["Ga", 0.6673, 0.6647, 0.0531], ["Ga", 0.834, 0.0019, 0.0533], ["Ga", 0.667, 0.1666, 0.0515], ["Ga", 0.8326, 0.4977, 0.0511], ["Ga", 0.9985, 0.8328, 0.053], ["Ga", 0.0004, 0.333, 0.0516], ["N", 0.0, 0.5, 0.0648], ["N", 0.1667, 0.8333, 0.0648], ["N", 0.0, 0.0, 0.0648], ["N", 0.1667, 0.3333, 0.0648], ["N", 0.3333, 0.6667, 0.0648], ["N", 0.3333, 0.1667, 0.0648], ["N", 0.5, 0.5, 0.0648], ["N", 0.6667, 0.8333, 0.0648], ["N", 0.5, 0.0, 0.0648], ["N", 0.6667, 0.3333, 0.0648], ["N", 0.8333, 0.6667, 0.0648], ["N", 0.8333, 0.1667, 0.0648], ["Ga", 0.0, 0.5, 0.1039], ["Ga", 0.1667, 0.8333, 0.1039], ["Ga", 0.0, 0.0, 0.1039], ["Ga", 0.1667, 0.3333, 0.1039], ["Ga", 0.3333, 0.6667, 0.1039], ["Ga", 0.3333, 0.1667, 0.1039], ["Ga", 0.5, 0.5, 0.1039], ["Ga", 0.6667, 0.8333, 0.1039], ["Ga", 0.5, 0.0, 0.1039], ["Ga", 0.6667, 0.3333, 0.1039], ["Ga", 0.8333, 0.6667, 0.1039], ["Ga", 0.8333, 0.1667, 0.1039], ["N", 0.1667, 0.6667, 0.1167], ["N", 0.3333, 1.0, 0.1167], ["N", 0.1667, 0.1667, 0.1167], ["N", 0.3333, 0.5, 0.1167], ["N", 0.5, 0.8333, 0.1167], ["N", 0.5, 0.3333, 0.1167], ["N", 0.6667, 0.6667, 0.1167], ["N", 0.8333, 1.0, 0.1167], ["N", 0.6667, 0.1667, 0.1167], ["N", 0.8333, 0.5, 0.1167], ["N", 0.0, 0.8333, 0.1167], ["N", 1.0, 0.3333, 0.1167], ["Ga", 0.1667, 0.6667, 0.1559], ["Ga", 0.3333, 1.0, 0.1559], ["Ga", 0.1667, 0.1667, 0.1559], ["Ga", 0.3333, 0.5, 0.1559], ["Ga", 0.5, 0.8333, 0.1559], ["Ga", 0.5, 0.3333, 0.1559], ["Ga", 0.6667, 0.6667, 0.1559], ["Ga", 0.8333, 1.0, 0.1559], ["Ga", 0.6667, 0.1667, 0.1559], ["Ga", 0.8333, 0.5, 0.1559], ["Ga", 0.0, 0.8333, 0.1559], ["Ga", 1.0, 0.3333, 0.1559], ["N", 0.0, 0.5, 0.1687], ["N", 0.1667, 0.8333, 0.1687], ["N", 0.0, 0.0, 0.1687], ["N", 0.1667, 0.3333, 0.1687], ["N", 0.3333, 0.6667, 0.1687], ["N", 0.3333, 0.1667, 0.1687], ["N", 0.5, 0.5, 0.1687], ["N", 0.6667, 0.8333, 0.1687], ["N", 0.5, 0.0, 0.1687], ["N", 0.6667, 0.3333, 0.1687], ["N", 0.8333, 0.6667, 0.1687], ["N", 0.8333, 0.1667, 0.1687], ["Ga", 0.0, 0.5, 0.2079], ["Ga", 0.1667, 0.8333, 0.2079], ["Ga", 0.0, 0.0, 0.2079], ["Ga", 0.1667, 0.3333, 0.2079], ["Ga", 0.3333, 0.6667, 0.2079], ["Ga", 0.3333, 0.1667, 0.2079], ["Ga", 0.5, 0.5, 0.2079], ["Ga", 0.6667, 0.8333, 0.2079], ["Ga", 0.5, 0.0, 0.2079], ["Ga", 0.6667, 0.3333, 0.2079], ["Ga", 0.8333, 0.6667, 0.2079], ["Ga", 0.8333, 0.1667, 0.2079], ["N", 0.1667, 0.6667, 0.2207], ["N", 0.3333, 1.0, 0.2207], ["N", 0.1667, 0.1667, 0.2207], ["N", 0.3333, 0.5, 0.2207], ["N", 0.5, 0.8333, 0.2207], ["N", 0.5, 0.3333, 0.2207], ["N", 0.6667, 0.6667, 0.2207], ["N", 0.8333, 1.0, 0.2207], ["N", 0.6667, 0.1667, 0.2207], ["N", 0.8333, 0.5, 0.2207], ["N", 0.0, 0.8333, 0.2207], ["N", 1.0, 0.3333, 0.2207], ["H", 0.3333, 1.0, 0.2411], ["H", 0.1667, 0.1667, 0.2411], ["H", 0.3333, 0.5, 0.2411], ["H", 0.5, 0.8333, 0.2411], ["H", 0.6667, 0.6667, 0.2411], ["H", 0.6667, 0.1667, 0.2411], ["H", 0.8333, 0.5, 0.2411], ["H", 0.0, 0.8333, 0.2411], ["H", 1.0, 0.3333, 0.2411], ["O", 0.6605, 0.4332, 0.7797], ["O", 0.6694, 0.9267, 0.9248], ["Sn", 0.6723, 0.1963, 0.8748], ["Sn", 0.2027, 0.3208, 0.7952], ["Sn", 0.0616, 0.4523, 0.9286], ["Ca", 0.879, 0.5539, 0.8705], ["Ca", 0.1046, 0.753, 0.825], ["O", 0.8433, 0.7887, 0.8173], ["O", 0.8337, 0.3694, 0.6465], ["Sn", 0.4094, 0.1853, 0.7175], ["Sn", 0.507, 0.8445, 0.6206], ["Ca", 0.8769, 0.1321, 0.7677], ["O", 0.2739, 0.0241, 0.6939], ["Ca", 0.7743, 0.8901, 0.8873], ["N", 0.3331, 0.8158, 0.6445], ["O", 0.3536, 0.1832, 0.5972], ["O", 0.0137, 0.6686, 0.6427], ["Sn", 0.6862, 0.1823, 0.6236], ["Ca", 0.0071, 0.4238, 0.8135], ["N", 0.4673, 0.9206, 0.6937], ["N", 0.3748, 0.5355, 0.7726], ["O", 0.0702, 0.3528, 0.773], ["N", 0.3557, 0.0857, 0.7525], ["N", 0.5792, 0.1375, 0.9099], ["N", 0.8722, 0.2218, 0.6932], ["Sn", 0.9827, 0.9904, 0.8217], ["O", 0.6561, 0.2804, 0.961], ["O", 0.4041, 0.8278, 0.7612], ["O", 0.2251, 0.9016, 0.9175], ["N", 0.0543, 0.8168, 0.7553], ["O", 0.8114, 0.81, 0.6444], ["O", 0.9984, 0.5065, 0.9614], ["Ca", 0.5697, 0.7722, 0.7398], ["N", 0.6803, 0.3436, 0.6], ["Ca", 0.3948, 0.8469, 0.9227], ["Ca", 0.6894, 0.3931, 0.682], ["O", 0.0348, 0.284, 0.9101], ["O", 0.9356, 0.4889, 0.9073], ["Sn", 0.1771, 0.0101, 0.7722], ["Sn", 0.9952, 0.1329, 0.6921], ["N", 0.5551, 0.8236, 0.8154], ["O", 0.6619, 0.0062, 0.6428], ["Ca", 0.7437, 0.782, 0.9451], ["Ca", 0.3026, 0.4971, 0.6202], ["O", 0.2345, 0.5174, 0.6615], ["Ca", 0.6817, 0.7088, 0.6803], ["N", 0.428, 0.4006, 0.9166], ["O", 0.9336, 0.9506, 0.9674], ["O", 0.184, 0.3625, 0.9619], ["Ca", 0.036, 0.1402, 0.942], ["Sn", 0.6722, 0.6713, 0.6194], ["Ca", 0.0681, 0.8664, 0.9501], ["O", 0.4932, 0.3692, 0.7018], ["O", 0.5179, 0.6866, 0.6422], ["O", 0.9045, 0.553, 0.8183], ["O", 0.164, 0.298, 0.5993], ["Sn", 0.6691, 0.0316, 0.8249], ["N", 0.8616, 0.3627, 0.7469], ["O", 0.493, 0.9708, 0.9622], ["O", 0.3502, 0.6936, 0.5971], ["Sn", 0.3839, 0.0081, 0.6621], ["Sn", 0.9022, 0.793, 0.7275], ["O", 0.1628, 0.9766, 0.8138], ["O", 0.6026, 0.2004, 0.7166], ["Ca", 0.3393, 0.4052, 0.6809], ["O", 0.8588, 0.0658, 0.8129], ["O", 0.0634, 0.0996, 0.7831], ["O", 0.8446, 0.3286, 0.8541], ["Sn", 0.5116, 0.4725, 0.7877], ["O", 0.7379, 0.7245, 0.7521], ["Ca", 0.9903, 0.2253, 0.8667], ["O", 0.5115, 0.5029, 0.599], ["Sn", 0.1842, 0.145, 0.621], ["Sn", 0.112, 0.9369, 0.888], ["Ca", 0.3644, 0.1654, 0.8412], ["O", 0.2095, 0.9794, 0.638], ["O", 0.8431, 0.6457, 0.6985], ["O", 0.3413, 0.3161, 0.6409], ["O", 0.0239, 0.0003, 0.5989], ["O", 0.0506, 0.1123, 0.6535], ["O", 0.2681, 0.5991, 0.9259], ["Sn", 0.3639, 0.4981, 0.9417], ["Sn", 0.632, 0.6919, 0.8256], ["O", 0.7333, 0.0481, 0.8641], ["Sn", 0.5727, 0.5068, 0.8884], ["O", 0.0583, 0.7719, 0.866], ["O", 0.1941, 0.6354, 0.7069], ["O", 0.8296, 0.1727, 0.5997], ["O", 0.8474, 0.6708, 0.9638], ["Ca", 0.8482, 0.6484, 0.7823], ["O", 0.2779, 0.1193, 0.881], ["N", 0.8949, 0.9265, 0.7009], ["O", 0.6936, 0.0112, 0.7391], ["O", 0.6631, 0.5114, 0.6437], ["O", 0.1183, 0.3136, 0.8303], ["O", 0.55, 0.1185, 0.841], ["O", 0.7106, 0.1713, 0.7949], ["O", 0.4659, 0.6384, 0.7018], ["O", 0.252, 0.1037, 0.9617], ["Ca", 0.8595, 0.0163, 0.6246], ["O", 0.9746, 0.9355, 0.9146], ["O", 0.665, 0.8288, 0.5978], ["O", 0.6161, 0.3858, 0.8642], ["N", 0.8844, 0.4712, 0.7473], ["O", 0.2059, 0.6367, 0.8112], ["O", 0.9904, 0.0084, 0.8612], ["O", 0.0226, 0.5396, 0.5977], ["Ca", 0.3845, 0.161, 0.9234], ["Sn", 0.6723, 0.0722, 0.7016], ["Sn", 0.3583, 0.7076, 0.6794], ["Ca", 0.5577, 0.0804, 0.761], ["Ca", 0.2074, 0.4687, 0.7351], ["Sn", 0.1757, 0.7836, 0.6156], ["O", 0.5217, 0.0088, 0.5987], ["Ca", 0.6955, 0.3495, 0.8187], ["Sn", 0.6726, 0.104, 0.9422], ["O", 0.824, 0.6579, 0.5976], ["Sn", 0.5104, 0.3297, 0.622], ["Sn", 0.3806, 0.7059, 0.7922], ["O", 0.1678, 0.2803, 0.7105], ["O", 0.7492, 0.6282, 0.9075], ["N", 0.4862, 0.6318, 0.9712], ["O", 0.6103, 0.678, 0.8659], ["Ca", 0.7896, 0.4862, 0.9387], ["Ca", 0.0088, 0.8582, 0.6644], ["N", 0.3625, 0.2866, 0.8023], ["Ca", 0.259, 0.84, 0.7285], ["Ca", 0.0257, 0.4775, 0.6731], ["O", 0.8488, 0.1663, 0.9626], ["N", 0.5394, 0.1971, 0.6493], ["Sn", 0.8577, 0.5151, 0.6191]]}, "structure_after_r2scan": {"lattice_angstrom": [[9.567, 5.524, 0.0], [-9.567, 5.524, 0.0], [0.0, 0.0, 49.979]], "sites_fractional": [["Ga", 0.0047, 0.5053, 0.5615], ["Ga", 0.1689, 0.8341, 0.5625], ["Ga", 0.0056, 0.0028, 0.5623], ["Ga", 0.1642, 0.3274, 0.5627], ["Ga", 0.3374, 0.6729, 0.5604], ["Ga", 0.3368, 0.1702, 0.5606], ["Ga", 0.5008, 0.5015, 0.5609], ["Ga", 0.6687, 0.8378, 0.56], ["Ga", 0.504, 0.0051, 0.5613], ["Ga", 0.6697, 0.3369, 0.5618], ["Ga", 0.8341, 0.6676, 0.5602], ["Ga", 0.834, 0.1725, 0.5629], ["N", 0.1704, 0.6708, 0.548], ["N", 0.3346, 0.0013, 0.5491], ["N", 0.1693, 0.1667, 0.548], ["N", 0.3322, 0.5, 0.5496], ["N", 0.5039, 0.839, 0.5478], ["N", 0.5032, 0.3371, 0.5483], ["N", 0.6673, 0.6693, 0.5483], ["N", 0.8382, 0.0053, 0.5496], ["N", 0.6687, 0.1708, 0.5483], ["N", 0.836, 0.5023, 0.5482], ["N", 0.0025, 0.8346, 0.5491], ["N", 0.0024, 0.3362, 0.5494], ["Ga", 0.1668, 0.6672, 0.5094], ["Ga", 0.3333, 0.9997, 0.5097], ["Ga", 0.1668, 0.1668, 0.5094], ["Ga", 0.3325, 0.4994, 0.51], ["Ga", 0.5004, 0.8343, 0.5091], ["Ga", 0.5008, 0.3338, 0.5094], ["Ga", 0.6666, 0.6668, 0.5092], ["Ga", 0.8346, 0.0016, 0.5101], ["Ga", 0.6673, 0.1673, 0.5096], ["Ga", 0.8336, 0.4998, 0.5095], ["Ga", 0.0009, 0.8339, 0.5097], ["Ga", 0.0003, 0.3337, 0.5101], ["N", 0.0, 0.5, 0.4966], ["N", 0.1667, 0.8333, 0.4966], ["N", 0.0, 0.0, 0.4966], ["N", 0.1667, 0.3333, 0.4966], ["N", 0.3333, 0.6667, 0.4966], ["N", 0.3333, 0.1667, 0.4966], ["N", 0.5, 0.5, 0.4966], ["N", 0.6667, 0.8333, 0.4966], ["N", 0.5, 0.0, 0.4966], ["N", 0.6667, 0.3333, 0.4966], ["N", 0.8333, 0.6667, 0.4966], ["N", 0.8333, 0.1667, 0.4966], ["Ga", 0.0, 0.5, 0.4575], ["Ga", 0.1667, 0.8333, 0.4575], ["Ga", 0.0, 0.0, 0.4575], ["Ga", 0.1667, 0.3333, 0.4575], ["Ga", 0.3333, 0.6667, 0.4575], ["Ga", 0.3333, 0.1667, 0.4575], ["Ga", 0.5, 0.5, 0.4575], ["Ga", 0.6667, 0.8333, 0.4575], ["Ga", 0.5, 0.0, 0.4575], ["Ga", 0.6667, 0.3333, 0.4575], ["Ga", 0.8333, 0.6667, 0.4575], ["Ga", 0.8333, 0.1667, 0.4575], ["N", 0.1667, 0.6667, 0.4447], ["N", 0.3333, 1.0, 0.4447], ["N", 0.1667, 0.1667, 0.4447], ["N", 0.3333, 0.5, 0.4447], ["N", 0.5, 0.8333, 0.4447], ["N", 0.5, 0.3333, 0.4447], ["N", 0.6667, 0.6667, 0.4447], ["N", 0.8333, 1.0, 0.4447], ["N", 0.6667, 0.1667, 0.4447], ["N", 0.8333, 0.5, 0.4447], ["N", 0.0, 0.8333, 0.4447], ["N", 1.0, 0.3333, 0.4447], ["Ga", 0.1667, 0.6667, 0.4055], ["Ga", 0.3333, 1.0, 0.4055], ["Ga", 0.1667, 0.1667, 0.4055], ["Ga", 0.3333, 0.5, 0.4055], ["Ga", 0.5, 0.8333, 0.4055], ["Ga", 0.5, 0.3333, 0.4055], ["Ga", 0.6667, 0.6667, 0.4055], ["Ga", 0.8333, 1.0, 0.4055], ["Ga", 0.6667, 0.1667, 0.4055], ["Ga", 0.8333, 0.5, 0.4055], ["Ga", 0.0, 0.8333, 0.4055], ["Ga", 1.0, 0.3333, 0.4055], ["N", 0.0, 0.5, 0.3927], ["N", 0.1667, 0.8333, 0.3927], ["N", 0.0, 0.0, 0.3927], ["N", 0.1667, 0.3333, 0.3927], ["N", 0.3333, 0.6667, 0.3927], ["N", 0.3333, 0.1667, 0.3927], ["N", 0.5, 0.5, 0.3927], ["N", 0.6667, 0.8333, 0.3927], ["N", 0.5, 0.0, 0.3927], ["N", 0.6667, 0.3333, 0.3927], ["N", 0.8333, 0.6667, 0.3927], ["N", 0.8333, 0.1667, 0.3927], ["Ga", 0.0, 0.5, 0.3535], ["Ga", 0.1667, 0.8333, 0.3535], ["Ga", 0.0, 0.0, 0.3535], ["Ga", 0.1667, 0.3333, 0.3535], ["Ga", 0.3333, 0.6667, 0.3535], ["Ga", 0.3333, 0.1667, 0.3535], ["Ga", 0.5, 0.5, 0.3535], ["Ga", 0.6667, 0.8333, 0.3535], ["Ga", 0.5, 0.0, 0.3535], ["Ga", 0.6667, 0.3333, 0.3535], ["Ga", 0.8333, 0.6667, 0.3535], ["Ga", 0.8333, 0.1667, 0.3535], ["N", 0.1667, 0.6667, 0.3407], ["N", 0.3333, 1.0, 0.3407], ["N", 0.1667, 0.1667, 0.3407], ["N", 0.3333, 0.5, 0.3407], ["N", 0.5, 0.8333, 0.3407], ["N", 0.5, 0.3333, 0.3407], ["N", 0.6667, 0.6667, 0.3407], ["N", 0.8333, 1.0, 0.3407], ["N", 0.6667, 0.1667, 0.3407], ["N", 0.8333, 0.5, 0.3407], ["N", 0.0, 0.8333, 0.3407], ["N", 1.0, 0.3333, 0.3407], ["H", 0.3333, 1.0, 0.3203], ["H", 0.1667, 0.1667, 0.3203], ["H", 0.3333, 0.5, 0.3203], ["H", 0.5, 0.8333, 0.3203], ["H", 0.6667, 0.6667, 0.3203], ["H", 0.6667, 0.1667, 0.3203], ["H", 0.8333, 0.5, 0.3203], ["H", 0.0, 0.8333, 0.3203], ["H", 1.0, 0.3333, 0.3203], ["Ga", 0.9994, 0.4975, 0.9981], ["Ga", 0.1713, 0.8315, 0.0071], ["Ga", 0.989, 0.9929, 1.0], ["Ga", 0.1649, 0.3325, 0.0004], ["Ga", 0.3512, 0.6605, 0.999], ["Ga", 0.315, 0.156, 0.9959], ["Ga", 0.496, 0.5111, 0.9994], ["Ga", 0.6636, 0.83, 0.0053], ["Ga", 0.4977, 0.9988, 0.999], ["Ga", 0.6611, 0.3248, 0.9977], ["Ga", 0.83, 0.6589, 0.9981], ["Ga", 0.8294, 0.1655, 0.9998], ["N", 0.1757, 0.6636, 0.0111], ["N", 0.3354, 0.0028, 0.013], ["N", 0.1561, 0.1611, 0.0126], ["N", 0.3265, 0.4917, 0.0154], ["N", 0.4988, 0.8345, 0.0136], ["N", 0.4915, 0.3326, 0.0089], ["N", 0.6697, 0.6658, 0.0138], ["N", 0.8274, 0.9995, 0.0143], ["N", 0.6623, 0.1621, 0.013], ["N", 0.8307, 0.4942, 0.0118], ["N", 0.9995, 0.8271, 0.0124], ["N", 0.9971, 0.3322, 0.0122], ["Ga", 0.1678, 0.6635, 0.0517], ["Ga", 0.3361, 0.0032, 0.0523], ["Ga", 0.1661, 0.1667, 0.0513], ["Ga", 0.3323, 0.4985, 0.053], ["Ga", 0.4987, 0.834, 0.0525], ["Ga", 0.4985, 0.3332, 0.0498], ["Ga", 0.6673, 0.6652, 0.0526], ["Ga", 0.8334, 0.0015, 0.0527], ["Ga", 0.6666, 0.1665, 0.0516], ["Ga", 0.8325, 0.4986, 0.0508], ["Ga", 0.998, 0.8324, 0.0521], ["Ga", 0.9999, 0.3333, 0.0514], ["N", 0.0, 0.5, 0.0648], ["N", 0.1667, 0.8333, 0.0648], ["N", 0.0, 0.0, 0.0648], ["N", 0.1667, 0.3333, 0.0648], ["N", 0.3333, 0.6667, 0.0648], ["N", 0.3333, 0.1667, 0.0648], ["N", 0.5, 0.5, 0.0648], ["N", 0.6667, 0.8333, 0.0648], ["N", 0.5, 0.0, 0.0648], ["N", 0.6667, 0.3333, 0.0648], ["N", 0.8333, 0.6667, 0.0648], ["N", 0.8333, 0.1667, 0.0648], ["Ga", 0.0, 0.5, 0.1039], ["Ga", 0.1667, 0.8333, 0.1039], ["Ga", 0.0, 0.0, 0.1039], ["Ga", 0.1667, 0.3333, 0.1039], ["Ga", 0.3333, 0.6667, 0.1039], ["Ga", 0.3333, 0.1667, 0.1039], ["Ga", 0.5, 0.5, 0.1039], ["Ga", 0.6667, 0.8333, 0.1039], ["Ga", 0.5, 0.0, 0.1039], ["Ga", 0.6667, 0.3333, 0.1039], ["Ga", 0.8333, 0.6667, 0.1039], ["Ga", 0.8333, 0.1667, 0.1039], ["N", 0.1667, 0.6667, 0.1167], ["N", 0.3333, 1.0, 0.1167], ["N", 0.1667, 0.1667, 0.1167], ["N", 0.3333, 0.5, 0.1167], ["N", 0.5, 0.8333, 0.1167], ["N", 0.5, 0.3333, 0.1167], ["N", 0.6667, 0.6667, 0.1167], ["N", 0.8333, 1.0, 0.1167], ["N", 0.6667, 0.1667, 0.1167], ["N", 0.8333, 0.5, 0.1167], ["N", 0.0, 0.8333, 0.1167], ["N", 1.0, 0.3333, 0.1167], ["Ga", 0.1667, 0.6667, 0.1559], ["Ga", 0.3333, 1.0, 0.1559], ["Ga", 0.1667, 0.1667, 0.1559], ["Ga", 0.3333, 0.5, 0.1559], ["Ga", 0.5, 0.8333, 0.1559], ["Ga", 0.5, 0.3333, 0.1559], ["Ga", 0.6667, 0.6667, 0.1559], ["Ga", 0.8333, 1.0, 0.1559], ["Ga", 0.6667, 0.1667, 0.1559], ["Ga", 0.8333, 0.5, 0.1559], ["Ga", 0.0, 0.8333, 0.1559], ["Ga", 1.0, 0.3333, 0.1559], ["N", 0.0, 0.5, 0.1687], ["N", 0.1667, 0.8333, 0.1687], ["N", 0.0, 0.0, 0.1687], ["N", 0.1667, 0.3333, 0.1687], ["N", 0.3333, 0.6667, 0.1687], ["N", 0.3333, 0.1667, 0.1687], ["N", 0.5, 0.5, 0.1687], ["N", 0.6667, 0.8333, 0.1687], ["N", 0.5, 0.0, 0.1687], ["N", 0.6667, 0.3333, 0.1687], ["N", 0.8333, 0.6667, 0.1687], ["N", 0.8333, 0.1667, 0.1687], ["Ga", 0.0, 0.5, 0.2079], ["Ga", 0.1667, 0.8333, 0.2079], ["Ga", 0.0, 0.0, 0.2079], ["Ga", 0.1667, 0.3333, 0.2079], ["Ga", 0.3333, 0.6667, 0.2079], ["Ga", 0.3333, 0.1667, 0.2079], ["Ga", 0.5, 0.5, 0.2079], ["Ga", 0.6667, 0.8333, 0.2079], ["Ga", 0.5, 0.0, 0.2079], ["Ga", 0.6667, 0.3333, 0.2079], ["Ga", 0.8333, 0.6667, 0.2079], ["Ga", 0.8333, 0.1667, 0.2079], ["N", 0.1667, 0.6667, 0.2207], ["N", 0.3333, 1.0, 0.2207], ["N", 0.1667, 0.1667, 0.2207], ["N", 0.3333, 0.5, 0.2207], ["N", 0.5, 0.8333, 0.2207], ["N", 0.5, 0.3333, 0.2207], ["N", 0.6667, 0.6667, 0.2207], ["N", 0.8333, 1.0, 0.2207], ["N", 0.6667, 0.1667, 0.2207], ["N", 0.8333, 0.5, 0.2207], ["N", 0.0, 0.8333, 0.2207], ["N", 1.0, 0.3333, 0.2207], ["H", 0.3333, 1.0, 0.2411], ["H", 0.1667, 0.1667, 0.2411], ["H", 0.3333, 0.5, 0.2411], ["H", 0.5, 0.8333, 0.2411], ["H", 0.6667, 0.6667, 0.2411], ["H", 0.6667, 0.1667, 0.2411], ["H", 0.8333, 0.5, 0.2411], ["H", 0.0, 0.8333, 0.2411], ["H", 1.0, 0.3333, 0.2411], ["O", 0.6441, 0.4489, 0.7781], ["O", 0.6478, 0.9328, 0.9236], ["Sn", 0.6739, 0.2357, 0.874], ["Sn", 0.2053, 0.3467, 0.7933], ["Sn", 0.0427, 0.4748, 0.9271], ["Ca", 0.8499, 0.5939, 0.8709], ["Ca", 0.0804, 0.7802, 0.8229], ["O", 0.8988, 0.8387, 0.8096], ["O", 0.8286, 0.3734, 0.6462], ["Sn", 0.4077, 0.1993, 0.7185], ["Sn", 0.5004, 0.8474, 0.6206], ["Ca", 0.8698, 0.1496, 0.7691], ["O", 0.2729, 0.0387, 0.6944], ["Ca", 0.7725, 0.9015, 0.8852], ["N", 0.3278, 0.8243, 0.6442], ["O", 0.347, 0.1845, 0.5976], ["O", 0.0073, 0.6764, 0.6423], ["Sn", 0.6817, 0.1861, 0.6236], ["Ca", 0.9976, 0.4453, 0.8149], ["N", 0.4604, 0.9289, 0.6939], ["N", 0.3696, 0.5601, 0.7725], ["O", 0.0652, 0.3807, 0.774], ["N", 0.3532, 0.108, 0.754], ["N", 0.6039, 0.1947, 0.9113], ["N", 0.8619, 0.2336, 0.6931], ["Sn", 0.0055, 0.0466, 0.8216], ["O", 0.6559, 0.2855, 0.9623], ["O", 0.3821, 0.8377, 0.7607], ["O", 0.2188, 0.9063, 0.9163], ["N", 0.0489, 0.8356, 0.7529], ["O", 0.8037, 0.8137, 0.6442], ["O", 0.0156, 0.5328, 0.9624], ["Ca", 0.5504, 0.7802, 0.7406], ["N", 0.6747, 0.3454, 0.5999], ["Ca", 0.3828, 0.8421, 0.9242], ["Ca", 0.6851, 0.4012, 0.6824], ["O", 0.0131, 0.2996, 0.9115], ["O", 0.9168, 0.5201, 0.9081], ["Sn", 0.1667, 0.0244, 0.7713], ["Sn", 0.9874, 0.1478, 0.6916], ["N", 0.5477, 0.8551, 0.8111], ["O", 0.6565, 0.0087, 0.6423], ["Ca", 0.7167, 0.7758, 0.9427], ["Ca", 0.2968, 0.5005, 0.6205], ["O", 0.2277, 0.5251, 0.6613], ["Ca", 0.6724, 0.7215, 0.6807], ["N", 0.4569, 0.4131, 0.9241], ["O", 0.9189, 0.9452, 0.9666], ["O", 0.1809, 0.3523, 0.9632], ["Ca", 0.0172, 0.1428, 0.9418], ["Sn", 0.6659, 0.6738, 0.6194], ["Ca", 0.044, 0.8536, 0.9471], ["O", 0.4887, 0.3789, 0.7012], ["O", 0.512, 0.6891, 0.6421], ["O", 0.8897, 0.5679, 0.8156], ["O", 0.1607, 0.3023, 0.5991], ["Sn", 0.6622, 0.0549, 0.8255], ["N", 0.8514, 0.3733, 0.7462], ["O", 0.4867, 0.9794, 0.9621], ["O", 0.3485, 0.6952, 0.5969], ["Sn", 0.3801, 0.0161, 0.6629], ["Sn", 0.8926, 0.8132, 0.727], ["O", 0.18, 0.021, 0.8125], ["O", 0.5971, 0.2118, 0.7168], ["Ca", 0.3337, 0.4152, 0.6812], ["O", 0.8183, 0.0217, 0.8107], ["O", 0.0708, 0.1339, 0.7793], ["O", 0.853, 0.3547, 0.8534], ["Sn", 0.5207, 0.5188, 0.7902], ["O", 0.7271, 0.7424, 0.7509], ["Ca", 0.9762, 0.2401, 0.8681], ["O", 0.5065, 0.5051, 0.5988], ["Sn", 0.1787, 0.1511, 0.6214], ["Sn", 0.1114, 0.9573, 0.8873], ["Ca", 0.374, 0.2066, 0.8438], ["O", 0.2016, 0.9856, 0.6389], ["O", 0.8393, 0.6653, 0.698], ["O", 0.3374, 0.3215, 0.641], ["O", 0.0205, 0.0045, 0.599], ["O", 0.0445, 0.1231, 0.6532], ["O", 0.2555, 0.5947, 0.9252], ["Sn", 0.3522, 0.4927, 0.9424], ["Sn", 0.6879, 0.7762, 0.8166], ["O", 0.7329, 0.0764, 0.8638], ["Sn", 0.5251, 0.5113, 0.885], ["O", 0.049, 0.7931, 0.8649], ["O", 0.1814, 0.6466, 0.7061], ["O", 0.8253, 0.1762, 0.5995], ["O", 0.816, 0.6571, 0.9619], ["Ca", 0.8436, 0.6572, 0.7789], ["O", 0.2793, 0.1402, 0.883], ["N", 0.8841, 0.9412, 0.6994], ["O", 0.6833, 0.0219, 0.7405], ["O", 0.6595, 0.514, 0.6431], ["O", 0.0728, 0.2658, 0.8259], ["O", 0.5468, 0.1412, 0.8405], ["O", 0.7194, 0.1971, 0.7951], ["O", 0.4549, 0.6475, 0.7018], ["O", 0.2391, 0.0844, 0.9632], ["Ca", 0.854, 0.0191, 0.6244], ["O", 0.972, 0.9493, 0.9139], ["O", 0.6599, 0.831, 0.5976], ["O", 0.6138, 0.3903, 0.8649], ["N", 0.8648, 0.4784, 0.7474], ["O", 0.1926, 0.659, 0.8133], ["O", 0.9959, 0.035, 0.8613], ["O", 0.0158, 0.542, 0.5975], ["Ca", 0.3784, 0.1639, 0.9253], ["Sn", 0.6649, 0.0815, 0.7029], ["Sn", 0.347, 0.7159, 0.6795], ["Ca", 0.5462, 0.0854, 0.7634], ["Ca", 0.1955, 0.4858, 0.7353], ["Sn", 0.1693, 0.797, 0.6166], ["O", 0.5172, 0.0115, 0.5983], ["Ca", 0.685, 0.3682, 0.8169], ["Sn", 0.6659, 0.1139, 0.9413], ["O", 0.8172, 0.6596, 0.5975], ["Sn", 0.5054, 0.3325, 0.6221], ["Sn", 0.3636, 0.7236, 0.793], ["O", 0.1581, 0.2966, 0.7101], ["O", 0.7126, 0.6478, 0.9037], ["N", 0.4744, 0.6364, 0.9716], ["O", 0.6843, 0.7408, 0.8544], ["Ca", 0.7207, 0.4688, 0.9336], ["Ca", 0.9977, 0.8627, 0.6652], ["N", 0.371, 0.3433, 0.8084], ["Ca", 0.2474, 0.8536, 0.7278], ["Ca", 0.0177, 0.4781, 0.6735], ["O", 0.8366, 0.1625, 0.9629], ["N", 0.5356, 0.202, 0.6492], ["Sn", 0.8521, 0.5184, 0.619]]}, "definitions": "The barrier for holes is the channel's valence edge less the insulator's, and that for electrons is the insulator's conduction edge less the channel's. By our own rule, the glass's valence edge passes over one filled level for every 20 anions, which in oxides usually puts it 0.2 to 0.7 eV under the highest, and with nitrogen can put it further. Its conduction edge passes over up to as many empty levels that are spread over fewer than ten atoms.", "notes_on_the_results": {"known_limit": "Against 12 measured cases on GaN and SiC, ten of this method's conduction edges were within about 0.8 eV, as often high as low. MgO's was about 3 eV too low, and that of an oxide of Al and Ti 1.5 eV too high. So a change in the barrier for electrons between insulators was no better than predicting none. "}, "run_times": ["r²SCAN and HSE06 on the channel's crystal (4 atoms): 11 s on 16 vCPUs (Intel Xeon).", "melt, quench and vibrations of the glass with PET-MAD, 6 runs (113 atoms): 932 to 2,906 s each on 4 vCPUs (AMD EPYC, Intel Xeon).", "r²SCAN relaxation of the glass in the DFT code, 5 runs (113 atoms): 173 to 2,015 s each on 16 vCPUs (Intel Xeon).", "levels of the glass in the DFT code, once with HSE06 and twice with dielectric-dependent PBE0, 4 runs (113 atoms): 506 to 1,066 s each on 16 vCPUs (Intel Xeon).", "r²SCAN relaxation of the glass in the DFT code, with no result: 628 s on 16 vCPUs (Intel Xeon).", "melt and quench of the insulator on the channel with PET-MAD, 10 runs (299 atoms): 781 to 2,345 s each on 16 vCPUs (AMD EPYC, Intel Xeon).", "r²SCAN relaxation of the stack in the DFT code, 10 runs (389 atoms): 481 to 2,051 s each on 16 vCPUs (Intel Xeon)."]}